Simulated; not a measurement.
{"material": "amorphous Co₅₉Fe₃₀P₁₁", "nominal_atomic_percent": {"Co": 59.0, "Fe": 30.0, "P": 11.0}, "how_its_cells_were_made": "The learned potential PET-OMat-S 1.0 cooled 4 melts of about 100 atoms (starting temperature 1600 to 1800 K) at 17 to 20 K/ps, with its pressure corrected to DFT's, to 45% of their starting temperature, and then to 300 K in a few ps. VASP, in r²SCAN at one k-point, with collinear spin from a ferromagnetic start, then relaxed each glass's atoms and volume at 0 K. So fast a quench leaves more disorder than a real glass has, and the composition may really crystallise or unmix.", "cell": "Number 1 of 4. One cell's values scatter about the glass's.", "atoms_in_the_cell": {"Co": 59, "Fe": 30, "P": 11}, "structure": {"method": "A learned potential's quench, relaxed in r²SCAN by VASP.", "cubic_cell_side_angstrom": 10.413, "positions_angstrom": {"Co": [[6.14, 1.53, 8.88], [4.68, 0.3, 3.04], [5.44, 9.68, 9.35], [3.65, 7.59, 6.36], [9.4, 9.18, 9.93], [6.51, 4.1, 9.14], [6.46, 0.65, 1.0], [3.45, 0.67, 9.64], [8.28, 3.08, 7.65], [10.16, 8.4, 7.75], [8.42, 4.11, 3.26], [3.59, 2.2, 3.93], [2.02, 4.13, 4.49], [10.19, 8.42, 5.14], [7.59, 4.23, 1.1], [8.95, 4.91, 9.65], [5.21, 4.9, 0.92], [7.71, 5.41, 7.6], [8.61, 10.12, 1.76], [2.68, 6.41, 3.87], [2.57, 5.52, 6.43], [7.57, 8.96, 8.02], [0.61, 7.21, 2.94], [6.27, 4.93, 3.22], [8.21, 2.34, 9.99], [0.12, 1.05, 2.4], [4.61, 5.78, 5.03], [10.37, 3.04, 8.73], [4.22, 3.1, 9.24], [10.04, 3.29, 1.03], [8.72, 6.36, 3.93], [4.91, 5.17, 7.4], [5.25, 3.54, 4.88], [1.17, 10.03, 9.18], [9.16, 0.4, 4.38], [5.95, 2.63, 2.72], [5.94, 3.03, 7.03], [5.43, 1.16, 5.27], [6.96, 9.27, 5.42], [0.93, 9.15, 1.24], [6.96, 5.06, 5.47], [1.9, 2.6, 2.2], [7.36, 0.98, 6.74], [4.27, 1.2, 7.53], [4.72, 6.69, 2.75], [2.09, 7.02, 8.56], [3.25, 0.3, 5.5], [9.85, 1.87, 6.27], [2.95, 9.5, 7.69], [2.24, 0.26, 3.22], [6.54, 7.16, 4.24], [0.85, 3.75, 6.56], [0.52, 6.14, 5.38], [2.37, 4.24, 8.36], [4.66, 7.69, 8.45], [7.21, 8.55, 0.24], [2.15, 8.63, 4.56], [1.53, 4.88, 2.14], [8.48, 7.14, 6.23]], "Fe": [[10.1, 1.05, 0.13], [8.31, 8.6, 3.63], [3.25, 8.58, 2.41], [4.65, 8.77, 4.58], [0.94, 10.22, 6.34], [1.01, 4.94, 10.13], [6.49, 6.46, 9.4], [0.36, 7.25, 10.15], [9.56, 0.63, 8.2], [9.63, 5.56, 1.49], [8.33, 2.01, 2.23], [4.94, 7.53, 0.6], [3.48, 3.17, 6.38], [7.64, 2.56, 4.92], [6.06, 7.2, 6.58], [2.97, 8.66, 10.09], [10.23, 2.67, 4.03], [2.45, 6.7, 1.07], [6.96, 0.46, 3.62], [0.01, 5.67, 7.77], [5.26, 9.58, 6.96], [7.12, 6.52, 1.71], [1.84, 2.47, 10.04], [3.87, 5.79, 9.51], [9.18, 4.47, 5.76], [1.83, 1.61, 7.74], [4.0, 2.0, 1.34], [6.18, 8.82, 2.41], [9.18, 7.86, 1.53], [3.86, 4.35, 2.91]], "P": [[4.56, 9.91, 0.95], [1.91, 0.63, 0.92], [0.27, 9.43, 3.31], [1.45, 7.75, 6.56], [8.94, 9.74, 6.38], [7.72, 0.15, 9.66], [1.66, 1.93, 5.28], [8.7, 7.17, 8.98], [0.07, 4.96, 3.66], [6.08, 2.74, 0.43], [3.04, 4.19, 0.64]]}}, "density": {"method": "The volume that VASP's r²SCAN gave after the learned potential's quench.", "known_error": "Against 31 measured amorphous metals it was 3% high on average, and its root-mean-square error in a change was 9%.", "g_per_cm3": 8.08}}